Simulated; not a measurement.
{"formula": "Ag2FeSnSe4", "space_group": "Pmn2_1", "property": "surface energy and band edges", "of": {"face": "(1 1 0)", "termination": "FeSe, with Se at 0.36 Å beneath it as cut"}, "method": {"name": "r²SCAN+rVV10 on a slab, with HSE06 for the band edges that are marked so", "program": "dft", "known_error": "Magnets with a gap are untested, and on ten faces of other crystals ionisation energies were on average 0.8 eV too low in r²SCAN and 0.4 eV off in HSE06, and up to 1.7 and 1.1 too low."}, "notes": ["Those differ slightly, which adds to the error of any difference between the runs, and can by itself fail a check.", "The slab was started in the crystal's magnetic order, and no other was tried at the face.", "The moments are sizes, for each element's outermost atoms, however deep those lie. Each is within a sphere whose radius is about 0.4 of its atom's shortest bond, so a change in that bond at the face changes the value by that alone.", "The cut breaks 5.3 Ag–Se (2.63 to 2.65 Å) and 2.6 Fe–Se (2.43 Å) bonds per nm², for the two new faces together.", "The slab's atoms weren't shaken in DFT, so any distortion that orders the orbitals at the face may have been missed. In our tests with a U on six faces whose ions have a choice of orbitals, shaking lowered two surface energies, by 12 and 23%.", "The slab is bare and stoichiometric. A learned potential (PET-OMat) chose its cut and starting positions, from which r²SCAN+rVV10 relaxed it, with its middle held. A reconstruction may have been missed.", "The values leave out spin–orbit coupling.", "The remaining notes are on the crystal's structure and ground state.", "r²SCAN+rVV10 can choose the wrong magnetic order, or give one to a crystal that really has none."], "caution": "Some of these results are doubtful; see the notes after them.", "structure": {"cell": {"a": 8.157, "b": 7.322, "c": 6.925}, "sites": [["Ag", "4b", 0.2475, 0.1789, 0], ["Fe", "2a", 0, 0.3353, 0.4763], ["Sn", "2a", 0, 0.6601, 0.9833], ["Se", "2a", 0, 0.3426, 0.8276], ["Se", "2a", 0, 0.6421, 0.3548], ["Se", "4b", 0.2411, 0.1638, 0.3758]], "relaxed_in": "r²SCAN+rVV10", "starting_structure": "a calculated one from the Materials Cloud three-dimensional crystals database, as copied in the data set Massive Atomic Diversity", "slab": {"atoms": 96, "thickness_A": 16.3, "surface_cell": {"a": 6.92, "b": 21.92, "gamma": 90.0}}}, "values": {"surface_energy_J_per_m2": 0.37, "ionisation_energy_eV": 5.16, "electron_affinity_eV": 4.91, "ionisation_energy_hse06_eV": 5.69, "electron_affinity_hse06_eV": 4.73, "gap_at_face_eV": 0.25, "tensile_surface_stress_averaged_over_directions_N_per_m": 0.1, "outer_atoms_move_out_from_slab_middle_A": {"Se": 0.07, "Fe": -0.91}, "moment_within_spheres_of_topmost_atoms_μB": {"Fe": 3.33}, "their_moment_within_spheres_in_the_crystal_μB": {"Fe": 3.31}}, "ground_state": {"method": "r²SCAN+rVV10", "program": "dft", "energy_above_hull_meV_per_atom": 46, "magnetic_order": "antiferromagnetic"}, "notes_on_the_results": {"notes": ["Relaxing moves Fe atoms by up to 1.0 Å, so the values are of a face that has rearranged, and may no longer end as it was cut.", "Another cut of this face gives 0.44 J/m².", "The remaining notes are on the crystal's structure and ground state.", "Calculated moments can open a gap as narrow as this crystal's in one that is really a metal, as r²SCAN's do in TaSe₂, though a real gap may also be wider."]}, "run_times": {"this_property": ["The learned potential PET-OMat, first guess at the structure, which DFT may not use (32 atoms): 11 s on 4 vCPUs (AMD EPYC).", "The learned potential PET-OMat, screening and relaxations of candidate slabs, 3 runs (at most 96 atoms): from 48 s (1 face) to 4.3 min (10 faces) on 16 vCPUs, summing to 6.6 min.", "r²SCAN+rVV10 relaxation in a fixed cell, 8 runs (spin-polarised, cell with vacuum): from 91 s (32 atoms, 12 k-points, 6 steps) to 7.8 min (96 atoms, 8 k-points, 7 steps) on 16 vCPUs (AMD EPYC), summing to 41 min.", "r²SCAN+rVV10 relaxation in a fixed cell (96 atoms, 18 k-points, spin-polarised, cell with vacuum, 6 steps): 8.8 min on 32 vCPUs (AMD EPYC).", "r²SCAN+rVV10 single point, 12 runs (spin-polarised, cell with vacuum): from 30 s (32 atoms, 6 k-points) to 15 min (96 atoms, 32 k-points) on 16 vCPUs (AMD EPYC), summing to 53 min.", "r²SCAN+rVV10 single point, 2 runs (32 atoms, spin-polarised): 76 s (60 k-points) and 2.2 min (256 k-points) on 16 vCPUs (AMD EPYC).", "r²SCAN+rVV10 single point (32 atoms, 70 k-points, spin-polarised): 5.1 min on 4 vCPUs (Intel Xeon Platinum 8488C).", "r²SCAN+rVV10 single point with band energies, 5 runs (spin-polarised): from 17 s (32 atoms, 8 k-points, bands at 1 k-point) to 14 min (96 atoms, 10 k-points, bands at 10 k-points, cell with vacuum) on 16 vCPUs (AMD EPYC), summing to 30 min.", "HSE06 single point with band energies, 2 runs (32 atoms, 8 k-points, spin-polarised): 2.4 min (bands at 2 k-points) and 6.4 min (bands at 4 k-points) on 32 vCPUs (AMD EPYC).", "PBEsol+U single point, 2 runs (32 atoms, 4 k-points, spin-polarised): 19 to 40 s each on 4 vCPUs.", "PBEsol+U search for the lowest filling of the orbitals (32 atoms, 4 k-points, spin-polarised, light settings): 64 s on 16 vCPUs (AMD EPYC).", "HSE06 single point with band energies (32 atoms, 8 k-points, bands at 2 k-points, spin-polarised): 12 min on 32 vCPUs (AMD EPYC).", "HSE06 single point, 2 runs (spin-polarised, cell with vacuum): 4.4 min (32 atoms, 6 k-points) and 15 min (64 atoms, 3 k-points) on 16 vCPUs (AMD EPYC).", "HSE06 single point, 2 runs (64 atoms, spin-polarised, cell with vacuum): 9.6 min (3 k-points) and 23 min (6 k-points) on 32 vCPUs (Intel Xeon).", "Together these used 75 vCPU-hours.", "These runs were for 4 cuts of its faces together."]}}